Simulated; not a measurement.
{"material": "I4/mcm Nb₅Si₃(110) on Fm-3m Ag(111)", "family": "joints between two conductors", "design": {"substrate": "Ag", "film": "Nb5Si3", "fit": 1}, "method": "One abrupt interface between two stoichiometric slabs in vacuum, at 0 K, with the film strained to the substrate. Indices are on the axes of each space group's standard setting. Each crystal was relaxed beforehand in r²SCAN+rVV10 in VASP. The learned potential PET-MAD ranked its faces and endings, and with D3 chose the arrangement, and but for magnetic metals and some other magnets set the film's thinning and inner displacements and each slab's far face, which DFT holds as they are. r²SCAN+rVV10 in our DFT code (PAW, 480 eV, dipole correction) relaxed up to 6 Å on each side of the interface, and the same atoms of each slab alone, for up to three pairs of endings. The values are those of the pair with the highest work of separation less the cost of its two cuts, which is the potential's less what the bare slabs gain in DFT.", "check_against_measurements": {"summary": "The works were compared with published values for 30 pairs. The 6 pairs of solid elements, whose values rest on estimated surface energies, were 0.27 J/m² off (root mean square), but the 24 of a metal on a carbide, nitride or boride, mostly measured as liquid drops and then raised by 28% (the median by which the solid metals' calculated surface energies exceed their liquids' measured surface tensions), were 1.3 J/m² too high on average, and their differences hardly beat predicting none (1.15 against 1.26 J/m²). The work functions of 41 faces, nearly all of elements, were 0.31 eV off, and 0.11 eV too low on average. Works between other compounds, and the distance, are unchecked. About a fifth of the library was added after this comparison: most of its magnets, ordered alloys and semimetals, every crystal of over 24 atoms, and those with Pr, Nd or a noble gas.", "properties": {"work of separation": {"bar": "missed, with an error in a change of 1.18 J/m², against a bar of 0.45 and 1.44 for predicting no change", "least_change_taken_as_resolved": "1.45 J/m²"}, "contact potential": {"bar": "missed, with an error in a change of 0.41 eV, against a bar of 0.30 and 0.82 for predicting no change", "least_change_taken_as_resolved": "0.45 eV"}}}, "warnings": ["Nothing tests how far the two crystals would react in time, or whether this interface could be grown. Other faces, endings or oxygen contents can give very different values."], "substrate": {"formula": "Ag", "space_group": "Fm-3m", "lattice_lengths_A": [4.083, 4.083, 4.083], "face": "(111)", "cells_in_the_ending": 1, "outer_planes_before_relaxing": "Ag, Ag at 2.4 Å", "bare_work_function_eV": 4.49}, "film": {"formula": "Nb5Si3", "space_group": "I4/mcm", "lattice_lengths_A": [10.031, 10.031, 5.051], "face": "(110)", "cells_in_the_ending": 1, "outer_planes_before_relaxing": "Nb₂, Nb₂Si at 1.0 Å, Si₂ at 2.1 Å", "on_the_relaxed_bare_face": "each element's outermost atom lies at a depth of 0.0 Å for Nb and 0.6 Å for Si", "note": "The lattice lengths are the unstrained crystal's, and the bare levels the strained film's.", "bare_work_function_eV": 4.04}, "fit": "1 cell of Nb₅Si₃(110) on 5 of Ag(111), with [001] along [1-21], in 36.1 Å² and 57 atoms; the film is strained by +1.8% and −1.0% in the plane and +0.0% along its normal", "values": {"work_of_separation_J_per_m2": 2.69, "shortest_distance_across_A": 2.62, "contact_potential_eV": -0.45}, "standard_errors": {}, "definitions": {"work_of_separation_J_per_m2": "The energy to part the interface into two relaxed slabs, with the film still strained.", "shortest_distance_across_A": "The shortest distance between an atom of the substrate and one of the film.", "contact_potential_eV": "The film's work function less the substrate's, on the bare faces that join."}, "search": ["the learned potential PET-MAD, with D3's dispersion, relaxed 30 placings of 3 pairs of endings, and has a work of separation of 2.94 J/m² for this one", "Nb₅Si₃ ends, before relaxing and in one cell of its face, in Nb₂, Nb₂Si at 1.0 Å, Si₂ at 2.1 Å"], "other_endings": ["in the same DFT with Nb₅Si₃ ending in Nb₂Si₂, Nb₂ at 1.5 Å, Nb₂Si at 2.5 Å, which ranks 0.19 J/m² behind: contact potential −0.10 eV and work of separation 2.49 J/m², with a bare work function of 4.39 eV for Nb₅Si₃ and Si–Ag nearest across (its joined cell's furthest atom, of Ag, moved 0.48 Å)", "in the same DFT with Nb₅Si₃ ending in Si₂, Nb₂Si at 1.1 Å, Nb₂ at 2.1 Å, which ranks 0.36 J/m² behind: contact potential +0.36 eV and work of separation 2.43 J/m², with a bare work function of 4.85 eV for Nb₅Si₃ and Si–Ag nearest across (its joined cell's furthest atom, of Ag, moved 0.53 Å)"], "bonding": "shortest distance across 2.62 Å (Si–Ag, the film's atom first); contacts within 1.17 times their covalent radii and 0.7 Å of both atoms' shortest: Si–Ag 2.8 per nm² at 2.62 Å, Nb–Ag 22.2 per nm² at 2.77–3.18 Å", "structure": {"cell_A": [[0.0, 5.0, 0.0], [-7.217, -2.5, 0.0], [0.0, 0.0, 38.4]], "symbols": "Ag Ag Ag Ag Ag Ag Ag Ag Ag Ag Ag Ag Ag Ag Ag Ag Ag Ag Ag Ag Ag Ag Ag Ag Ag Nb Nb Si Si Nb Nb Si Nb Nb Si Si Nb Nb Si Nb Nb Nb Nb Si Si Nb Nb Si Nb Nb Si Si Nb Nb Si Nb Nb", "substrate_atoms": 25, "positions_from_the_learned_potential_A": [[-5.77, 1.67, 7.19], [-5.77, -0.0, 9.55], [-4.33, 0.83, 11.9], [-5.78, 1.69, 14.2], [-5.75, 0.09, 16.52], [-2.89, 1.67, 7.19], [-2.89, -0.0, 9.55], [-1.44, 0.83, 11.9], [-2.89, 1.6, 14.26], [-2.89, -0.13, 17.14], [-4.33, -0.83, 7.19], [-4.33, 2.5, 9.55], [-2.89, 3.33, 11.9], [-4.3, -0.85, 14.31], [-4.27, 2.39, 16.58], [-7.22, -0.83, 7.19], [-7.22, 2.5, 9.55], [-5.77, -1.67, 11.9], [-7.22, -0.81, 14.2], [-0.03, 0.1, 16.53], [-1.44, 4.17, 7.19], [-1.44, 2.5, 9.55], [0.0, 3.33, 11.9], [-1.48, 4.15, 14.3], [-1.51, 2.4, 16.57], [-2.89, 2.2, 31.17], [-2.89, -0.33, 31.17], [-5.21, 0.94, 31.2], [-0.57, 0.93, 31.21], [-5.46, -1.56, 29.95], [-0.33, 3.43, 29.95], [-2.89, 3.43, 28.91], [-1.44, 0.93, 28.71], [-4.34, 0.94, 28.71], [-6.5, 2.19, 27.8], [-6.5, -0.31, 27.8], [-4.39, 3.44, 26.76], [-1.38, 3.44, 26.76], [-2.89, 0.94, 26.57], [-0.31, 0.94, 25.68], [-5.47, 0.94, 25.68], [-2.89, -0.32, 24.23], [-2.89, 2.19, 24.23], [-5.26, -1.56, 24.23], [-0.52, 3.43, 24.23], [-5.44, 0.94, 22.83], [-0.34, 0.93, 22.83], [-2.89, 0.94, 21.9], [-1.43, 3.44, 21.66], [-4.34, 3.44, 21.66], [-6.5, -0.32, 20.8], [-6.5, 2.18, 20.8], [-4.4, 0.94, 19.72], [-1.38, 0.94, 19.72], [-2.89, 3.35, 19.28], [-0.17, 3.43, 18.77], [-5.6, -1.57, 18.77]], "relaxed_positions_A": [[-5.77, 1.67, 7.19], [-5.77, -0.0, 9.55], [-4.33, 0.83, 11.9], [-5.77, 1.7, 14.19], [-5.76, 0.07, 16.51], [-2.89, 1.67, 7.19], [-2.89, -0.0, 9.55], [-1.44, 0.83, 11.9], [-2.88, 1.6, 14.23], [-2.91, -0.17, 17.17], [-4.33, -0.83, 7.19], [-4.33, 2.5, 9.55], [-2.89, 3.33, 11.9], [-4.29, -0.85, 14.31], [-4.29, 2.36, 16.55], [-7.22, -0.83, 7.19], [-7.22, 2.5, 9.55], [-5.77, -1.67, 11.9], [-7.21, -0.81, 14.2], [-0.05, 0.08, 16.52], [-1.44, 4.17, 7.19], [-1.44, 2.5, 9.55], [0.0, 3.33, 11.9], [-1.47, 4.15, 14.3], [-1.51, 2.37, 16.57], [-2.89, 2.2, 31.2], [-2.89, -0.32, 31.2], [-5.21, 0.94, 31.24], [-0.57, 0.94, 31.25], [-5.46, -1.56, 29.99], [-0.33, 3.44, 29.98], [-2.89, 3.44, 28.94], [-1.44, 0.94, 28.75], [-4.34, 0.94, 28.75], [-6.5, 2.19, 27.84], [-6.5, -0.31, 27.84], [-4.39, 3.44, 26.79], [-1.38, 3.44, 26.79], [-2.89, 0.94, 26.61], [-0.31, 0.94, 25.71], [-5.47, 0.94, 25.71], [-2.89, -0.31, 24.27], [-2.89, 2.2, 24.27], [-5.26, -1.55, 24.27], [-0.52, 3.44, 24.27], [-5.46, 0.94, 22.83], [-0.32, 0.94, 22.83], [-2.89, 0.94, 21.91], [-1.44, 3.44, 21.67], [-4.34, 3.45, 21.67], [-6.5, -0.31, 20.79], [-6.5, 2.19, 20.79], [-4.39, 0.93, 19.74], [-1.39, 0.93, 19.74], [-2.88, 3.35, 19.33], [-0.18, 3.44, 18.75], [-5.59, -1.58, 18.76]], "largest_force_eV_per_A": 0.019}, "run_times": ["structure search with the learned potential PET-MAD and D3 (57 atoms): 134 s on 16 vCPUs (AMD EPYC).", "r²SCAN+rVV10 relaxation of a slab in our DFT code, 7 runs (25 to 57 atoms): 17 to 118 s each on 16 vCPUs (AMD EPYC).", "r²SCAN+rVV10 single point of a slab in our DFT code, 7 runs (25 to 57 atoms): 35 to 186 s each on 16 vCPUs (AMD EPYC, Intel Xeon)."]}